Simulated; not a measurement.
{"formula": "CuPdF4", "space_group": "P2_1/c", "property": "relaxed structure and formation energy", "method": {"name": "r²SCAN+rVV10", "program": "dft", "known_error": "On layered crystals in our tests, it missed measured formation enthalpies by 0.08 eV per atom and volumes by 1.9% on average; but in 131 F-rich crystals, r²SCAN+rVV10, mostly without a U, made every volume smaller than the measured one, by 6% on average. Its competing phases and elements may have used any of our builds. Put on one zero, their energies agreed within 0.13 meV per atom in nine of ten, but about one magnetic run in fifty ended in another state."}, "notes": ["A learned potential took the relaxation's first steps, and DFT finished it. No distortion of lower symmetry was looked for, except any that an order of spins or orbitals brings, so the crystal may be unstable against one.", "The hull is built from a list of measured and predicted phases of these elements, in the same method. Most of those were relaxed by a learned potential and then loosely by DFT, which in a few left the potential's cell as it was.", "In our tests the cohesive energies of 22 transition metals missed by 0.4 eV per atom on average, and a compound carries its elements' errors in proportion.", "A label such as F1 counts that element's sites, in the structure's order.", "The formation energy is relative to fcc Cu, fcc Pd (ferromagnetic in r²SCAN+rVV10, unlike the real metal; the moments lower that metal by about 10 meV per Pd atom) and F₂ molecules.", "Our list of phases has no other structure of this formula, so none was compared.", "Without a U, the gap in r²SCAN+rVV10 of a compound with moments on an open d shell can be several times too narrow.", "r²SCAN+rVV10 can choose the wrong magnetic order, or give one to a crystal that really has none."], "structure": {"cell": {"a": 5.298, "b": 4.357, "c": 6.823, "beta": 105.29}, "sites": [["Cu", "2a", 0, 0, 0], ["Pd", "2d", 0.5, 0, 0.5], ["F", "4e", 0.1438, 0.1762, 0.3725], ["F", "4e", 0.3378, 0.6555, 0.608]], "relaxed_in": "r²SCAN+rVV10", "before_relaxation": {"source": "a calculated one from the Open Quantum Materials Database", "space_group": "P2_1/c", "cell": {"a": 5.403, "b": 4.411, "c": 6.432, "beta": 107.4}, "sites": [["Cu", "2a", 0, 0, 0], ["Pd", "2d", 0.5, 0, 0.5], ["F", "4e", 0.1466, 0.1846, 0.3606], ["F", "4e", 0.3408, 0.6701, 0.6271]]}}, "values": {"formation_energy_eV_per_atom": -1.575, "energy_above_hull_meV_per_atom": 67, "cohesive_energy_eV_per_atom": 3.6, "band_gap_eV": 0.58, "gap_is_direct": false, "least_direct_gap_eV": 0.68, "density_g_per_cm3": 5.38, "volume_Å3_per_atom": 12.66, "magnetic_order": "ferromagnetic", "kind_of_order_is_decided_in_this_method": true, "net_moment_μB_per_formula_unit": 1.0, "dimensions_of_bonding": 2, "is_polar": false, "nearest_neighbours_Å": {"Cu–F": 1.87, "Pd–F": 1.97}, "neighbours": {"Cu": "6 F (2 at 1.87, 2 at 1.92 and 2 at 2.57 Å) [CuF₄ square]", "Pd": "6 F (2 at 1.97, 2 at 2.01 and 2 at 2.67 Å) [PdF₄ square; 2 more F at 3.13 Å]", "F1": "2 Cu at 1.92 and 2.57 Å and 1 Pd at 2.01 Å", "F2": "1 Cu at 1.87 Å and 2 Pd at 1.97 and 2.67 Å"}, "shortest_distances_of_other_pairs_Å": {"Cu–Pd": 3.43}, "lowest_mixture_of_other_formulas": [{"formula": "CuF2", "space_group": "P2_1/c", "share_of_atoms": 0.5, "formation_energy_eV_per_atom": -1.855, "structure_is_from": "the Materials Project"}, {"formula": "PdF2", "space_group": "Pa-3", "share_of_atoms": 0.5, "formation_energy_eV_per_atom": -1.429, "structure_is_from": "the Materials Project"}], "energy_above_that_mixture_meV_per_atom": 67}, "notes_on_the_results": {"notes": ["Through its 6 F, Cu shares edges with 2 Pd, and corners with 4 Cu (Cu–F–Cu 128°) and 4 Pd. Through its 6 F, Pd shares edges with 2 Cu, and corners with 4 Cu and 4 Pd (Pd–F–Pd 121°).", "The strongest bonds, judged by their lengths, form layers, and the shortest contact between those is Cu–F at 2.57 Å. The longer bonds between the layers would make it count as three-dimensional if all were about 0.1 Å shorter, so calling it layered says little about how firmly the layers hold.", "The PdF₂ in the mixture lies 18 meV per atom below its usual form, which is in space group P4_2/mnm (COD 2310524).", "The band gap runs from the top of the valence bands at Γ in the majority spin to the bottom of the conduction bands at a point near k = (0.18, 0, 0.43) in the other. The least direct gap within one spin lies at a point near k = (0.18, 0, −0.52). Here k is in the reciprocal axes of the conventional cell."]}, "run_times": {"relaxation_and_ground_state": ["The learned potential PET-MAD, first guess at the structure, which DFT may not use (12 atoms): 12 s on 4 vCPUs (AMD EPYC).", "r²SCAN+rVV10 single point, 2 runs (12 atoms): 9 s (120 k-points, light settings) and 15 s (60 k-points, spin-polarised) on 4 vCPUs (AMD EPYC).", "r²SCAN+rVV10 single point, 23 runs (spin-polarised): from 7 s (12 atoms, 120 k-points, light settings) to 54 s (48 atoms, 40 k-points, light settings) on 16 vCPUs, summing to 6.3 min.", "r²SCAN+rVV10 relaxation, 5 runs (spin-polarised): from 11 s (12 atoms, 288 k-points, 2 steps) to 44 s (24 atoms, 144 k-points, 4 steps) on 16 vCPUs (AMD EPYC), summing to 2.2 min.", "r²SCAN+rVV10 single point with band energies, 2 runs (12 atoms, 288 k-points, spin-polarised): 16 s (bands at 16 k-points) and 26 s (bands at 229 k-points) on 16 vCPUs (AMD EPYC).", "Together these used 2.5 vCPU-hours."]}}